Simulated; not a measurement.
{"formula": "Ge", "space_group": "P6_3/mmc", "property": "effective masses", "method": {"name": "HSE06 with spin–orbit coupling and without phonons, as the bare bands' conductivity masses, averaged over each edge's carriers at 300 K", "program": "dft"}, "notes": ["Coordinates of k are in the reciprocal axes of the conventional cell."], "caution": "Some of these results are doubtful; see the notes after them.", "values": {"electron_mass_mₑ": 0.12, "electron_mass_in_the_lightest_direction_mₑ": 0.081, "electron_mass_in_the_heaviest_direction_mₑ": 1.0, "electron_density_of_states_mass_mₑ": 0.18, "effective_density_of_conduction_states_at_300_K_per_cm3": 2e+18, "hole_mass_mₑ": 0.21, "hole_mass_in_the_lightest_direction_mₑ": 0.16, "hole_mass_in_the_heaviest_direction_mₑ": 0.59, "hole_density_of_states_mass_mₑ": 0.18, "effective_density_of_valence_states_at_300_K_per_cm3": 2e+18}, "measured": ["Measured on Ge (Fd-3m): electron mass 1.64 m_e (heavy electrons (larger of two masses)).", "Measured on Ge (Fd-3m): electron mass 0.082 m_e (light electrons (smaller of two masses)).", "Measured on Ge (Fd-3m): hole mass 0.37 m_e (mean value).", "Measured on Ge (phase not stated): hole mass 0.37 m_e (4 K).", "Measured on Ge (Fd-3m): hole mass 0.37 m_e (averaged mass)."], "structure": {"cell": {"a": 3.996, "c": 6.603}, "sites": [["Ge", "4f", "1/3", "2/3", 0.063]], "relaxed_in": "r²SCAN", "starting_structure": "a calculated one from the Materials Project"}, "ground_state": {"method": "r²SCAN", "program": "dft", "energy_above_hull_meV_per_atom": 16, "magnetic_order": "none"}, "notes_on_the_results": {"notes": ["Electrons at 300 K, from the DFT code's levels in HSE06, with spin–orbit coupling. The sums are on a k-mesh of 80,688 points, which is filled where there are carriers. HSE06's levels were found at 79 distinct points, and give a gap of 0.29 eV. The electrons lie in one valley at Γ. Another minimum is 0.29 eV further from the gap, in twelve valleys near k = (0.45, 0, 0.38).", "Over all their valleys, the conductivity mass is 0.081 mₑ in the ab plane and 1.01 along c, with a harmonic mean of 0.12. The density-of-states mass is 0.18 mₑ, and so the complexity factor is 2.0, which is that mass over the conductivity mass's harmonic mean in all three directions, both unrounded, to the power 3/2. Among the calculated states within 0.1 eV of the edge, the next band lies at least 0.28 eV higher at the same wavevector.", "The least direct gap is only 0.29 eV. Light masses often go nearly as that gap, and then share HSE06's error in it. Their mean at 300 K can be well above the mass at the edge itself.", "Holes at 300 K, from the DFT code's levels in HSE06, with spin–orbit coupling. The sums are on a k-mesh of 115,520 points, which is filled where there are carriers. HSE06's levels were found at 86 distinct points, and give a gap of 0.29 eV. The holes lie in one valley at Γ.", "Over all their valleys, the conductivity mass is 0.16 mₑ in the ab plane and 0.59 along c, with a harmonic mean of 0.21. The density-of-states mass is 0.18 mₑ, and so the complexity factor is 0.8, which is that mass over the conductivity mass's harmonic mean in all three directions, both unrounded, to the power 3/2. Among the calculated states within 0.1 eV of the edge, the next band lies at least 0.14 eV lower at the same wavevector.", "The remaining notes are on the crystal's structure and ground state.", "Another structure of this formula, a measured one (COD 9011999) in space group Fd-3m, lies 15 meV per atom below the crystal.", "In r²SCAN, a gap as narrow as this crystal's is often half the real one, or less."], "on_the_method": {"known_error": "We have no test on so narrow a gap, and in our tests on 15 crystals without moments and with gaps over 1 eV, HSE06's electron masses were typically 10% from the measured ones, while holes' are less sure."}}, "run_times": {"this_property": ["HSE06 single point with band energies, 3 runs (4 atoms, 196 k-points): from 17 s to 22 s (both of those: bands at 3 k-points) on 16 vCPUs, summing to 57 s.", "r²SCAN single point with band energies, 2 runs (4 atoms, 75 k-points, bands at 58 k-points): 3 to 4 s each on 4 vCPUs.", "r²SCAN+SOC single point with band energies, 2 runs (4 atoms, 75 k-points, bands at 58 k-points): 23 to 36 s each on 4 vCPUs.", "HSE06+SOC single point with band energies, 22 runs (4 atoms, 108 k-points): from 63 s (bands at 1 k-point) to 6.9 min (bands at 13 k-points) on 16 vCPUs, summing to 70 min.", "Together these used 19 vCPU-hours."]}}